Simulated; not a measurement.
{"formula": "ScCo2Sn2", "space_group": "Pmmn", "property": "plasma frequency and Fermi velocity", "method": {"name": "r²SCAN", "program": "The DFT code and BoltzTraP2 26.3.1", "known_error": "In our tests on 28 metals, its plasma frequencies missed the measured ones by 13% in the median and were mostly too high, most of all in the magnets Fe and FeSn, at 1.7 and 2.6 times the measured."}, "notes": ["BoltzTraP2 interpolated the bands from 9776 irreducible k-points. The sums over the Fermi surface are at 300 K, without spin–orbit coupling, averaged over magnetic domains. The plasma frequency is Drude's, unscreened. All electrons are taken to have one mean free path λ, which isn't calculated. Correlations that make electrons heavier are left out.", "These are the figures of the magnetic order that is given, and can change much with that order.", "The remaining notes are on the crystal's structure and ground state.", "r²SCAN puts the magnetic metals Cr, Fe and Co too low in energy beside many of their compounds, so one that has been made can seem unstable, most of all where that element is among its competing phases. r²SCAN puts grey tin, the reference for Sn, about 0.1 eV per atom too far below white tin, the metal (against the real difference in Mehl et al., arXiv:2010.07168). So a metal's formation energy can be about 0.1 eV too high for each Sn atom, as our fit to measured intermetallics also finds, with a wide scatter. That changes its energy above the hull only where elemental Sn is a competing phase.", "r²SCAN can give a metal moments that are too large, or that the real one lacks, and can choose the wrong order."], "caution": "The crystal's structure or ground state is in some doubt; see the notes after the results.", "structure": {"origin_choice": 2, "cell": {"a": 4.28, "b": 4.398, "c": 9.355}, "sites": [["Sc", "2a", 0.25, 0.25, 0.1724], ["Co", "2b", 0.25, 0.75, 0.0039], ["Co", "2b", 0.25, 0.75, 0.3359], ["Sn", "2a", 0.25, 0.25, 0.4941], ["Sn", "2a", 0.25, 0.25, 0.8333]], "relaxed_in": "r²SCAN", "starting_structure": "a calculated one from the Alexandria database"}, "values": {"plasma_frequency_eV": 1.92, "rms_fermi_velocity_1e5_m_per_s": 2.02, "resistivity_times_mean_free_path_1e-16_ohm_m2": 31.8, "lowest_plasma_frequency_eV": 1.55, "highest_plasma_frequency_eV": 2.27, "resistivity_times_mean_free_path_along_best_axis_1e-16_ohm_m2": 24.6, "resistivity_times_mean_free_path_along_worst_axis_1e-16_ohm_m2": 44.9}, "ground_state": {"method": "r²SCAN", "program": "dft", "energy_above_hull_meV_per_atom": 65, "magnetic_order": "antiferromagnetic"}, "notes_on_the_results": {"notes": ["The plasma frequency is 2.27 eV along a, 1.88 along b and 1.55 along c, with a root mean square of 1.92. On their own k-mesh, these sums have 0.61 states per eV and atom at the Fermi level.", "The resistivity times λ is 24.6 × 10⁻¹⁶ Ω m² along a, 31.8 along b and 44.9 along c, with a harmonic mean of 31.8.", "The remaining notes are on the crystal's structure and ground state.", "In its magnetic order, a distortion strains the crystal by up to 0.4%, which is averaged out in the structure that is given."]}, "run_times": {"this_property": ["r²SCAN single point with band energies, 46 runs (20 atoms, 256 k-points, spin-polarised): from 80 s (bands at 74 k-points) to 4.8 min (bands at 386 k-points) on 16 vCPUs (AMD EPYC), summing to 2.4 h.", "BoltzTraP2, band interpolation and Boltzmann transport, 4 runs (20 atoms): from 4 s (16 bands, 74 irreducible k-points) to 8 s (18 bands, 1,243 irreducible k-points) on 4 vCPUs (AMD EPYC), summing to 21 s.", "BoltzTraP2, band interpolation and Boltzmann transport, 2 runs (20 atoms, 18 bands): 35 s (3,473 irreducible k-points) and 6.4 min (9,776 irreducible k-points) on 32 vCPUs (AMD EPYC).", "Together these used 42 vCPU-hours."]}}